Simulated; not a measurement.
{"formula": "RaAmO3", "space_group": "R-3c", "property": "Bader charges", "method": {"name": "r²SCAN, with Bader's analysis of the density", "program": "our DFT code", "known_error": "In our tests on over 100 crystals, our DFT code's and VASP's mean charges of an element differed by 0.01 e in the median, and by about 0.3 e at most, in perchlorates, where our DFT code's match a calculation with all the electrons."}, "notes": ["A Bader charge is not an oxidation state: in a salt it's usually smaller, and in an alloy it also counts how the atoms share the space.", "Our own script averages the atoms' charges, and gives any maximum of the density on a bond between two like atoms of a non-metal or metalloid to those atoms.", "The values leave out spin–orbit coupling.", "The remaining notes are on the crystal's structure and ground state.", "Nearly all the compounds of Am and Ra from which the hull is built are copies of like elements' compounds, so a missing competing phase is likelier than usual.", "A partly filled 5f shell has several states in r²SCAN, and a calculation can end in one that is up to 0.1 eV per atom above the lowest, with another gap and another ranking of the magnetic orders. In our tests against measurement, r²SCAN bound trivalent americium too weakly, by about 0.8 eV for each Am atom, and tetravalent by 0.4. So it can make americium divalent where it really isn't.", "r²SCAN puts the filled 5f levels of americium too high and the empty ones too low, so the real gap may be much wider than r²SCAN's, as it was by 1.5 to 2 eV in our tests of three dioxides.", "r²SCAN can choose the wrong magnetic order, or give one to a crystal that really has none."], "caution": "The crystal's structure or ground state is in some doubt; see the notes after the results.", "structure": {"cell": {"a": 6.266, "c": 15.247}, "sites": [["Ra", "6a", 0, 0, 0.25], ["Am", "6b", 0, 0, 0], ["O", "18e", 0.4637, 0, 0.25]], "relaxed_in": "r²SCAN", "starting_structure": "a guess, made by putting other elements into another crystal's structure, with its cell estimated from like compounds, by learned potentials and a fit to DFT's volumes"}, "values": {"mean_charges_e": {"Ra": 1.61, "Am": 2.27, "O": -1.29}, "mean_basin_volumes_Å3": {"Ra": 27.1, "Am": 15.4, "O": 14.6}}, "ground_state": {"method": "r²SCAN", "program": "our DFT code", "energy_above_hull_meV_per_atom": 0, "magnetic_order": "antiferromagnetic"}, "notes_on_the_results": {"notes": ["The remaining notes are on the crystal's structure and ground state.", "The ground state's moments on americium are the spins alone, without the orbital moments that spin–orbit coupling brings. The real moments on americium, and their order, may be quite different, or they may vanish.", "In its magnetic order, a distortion strains the crystal by up to 0.8% and shifts atoms by up to 0.06 Å, which is averaged out in the structure that is given."]}, "run_times": {"this_property": ["Our DFT code, r²SCAN single point with Bader charges (20 atoms, 120 k-points, spin-polarised): 35 s on 16 vCPUs (Intel Xeon)."]}}